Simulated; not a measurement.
{"formula": "C14H10O6U", "space_group": "C2/m", "property": "band gap", "method": {"name": "HSE06, without phonons or spin–orbit coupling, but for the values that name the coupling", "program": "dft"}, "notes": ["HSE06's band edges were sought on its k-mesh, at points where the ground state's bands lie at or near their edges, and where its own levels pointed to a narrower gap. So a place that symmetry doesn't fix is usually taken from those bands, and is only rough.", "The change that spin–orbit coupling makes to the gap is from HSE06 made self-consistent with it.", "Coordinates of k are in the reciprocal axes of the conventional cell."], "caution": "The crystal's structure or ground state is in some doubt; see the notes after the results.", "structure": {"cell": {"a": 7.046, "b": 17.527, "c": 5.348, "beta": 98.43}, "sites": [["U", "2a", 0, 0, 0], ["H", "4h", 0, 0.431, 0.5], ["H", "8j", 0.1347, 0.2186, 0.8842], ["H", "8j", 0.1372, 0.3608, 0.8844], ["C", "4h", 0, 0.1262, 0.5], ["C", "4h", 0, 0.2105, 0.5], ["C", "4h", 0, 0.3692, 0.5], ["C", "8j", 0.0762, 0.2504, 0.7173], ["C", "8j", 0.0772, 0.3295, 0.7167], ["O", "4i", 0.2492, 0, 0.1166], ["O", "8j", 0.0492, 0.0914, 0.707]], "relaxed_in": "r²SCAN+rVV10", "starting_structure": "a measured one from the Crystallography Open Database"}, "values": {"band_gap_eV": 3.11, "gap_type": "direct", "valence_top_at": "near k = (0.15, 0.03, −0.51)", "conduction_bottom_at": "near k = (0.15, 0.03, −0.51)", "least_direct_gap_eV": 3.11, "band_gap_with_spin_orbit_eV": 3.03, "least_direct_gap_with_spin_orbit_eV": 3.03}, "ground_state": {"method": "r²SCAN+rVV10", "program": "dft", "energy_above_hull_meV_per_atom": 181, "band_gap_eV": 1.94, "band_gap_with_spin_orbit_eV": 1.78, "magnetic_order": "none"}, "notes_on_the_results": {"notes": ["The valence bands are as high at a point near k = (0.22, 0.83, −0.52), to within 0.01 eV.", "The conduction bands are as low at the zone-boundary point k = (0, 0, 0.5), to within 0.01 eV.", "A uranyl group also absorbs light from about 2.5 eV (Skrodzki et al., 2018, Sci. Rep. 8, 11629), by an excitation within the group, which a band gap leaves out.", "The remaining notes are on the crystal's structure and ground state.", "Its volume ends 7% smaller and its cell's a ends 8% shorter than in the measured structure from which it began. The calculation leaves out thermal and zero-point expansion."]}, "run_times": {"this_property": ["HSE06 single point with band energies, 2 runs (31 atoms): 70 s (12 k-points, bands at 3 k-points) and 2.3 min (32 k-points, bands at 5 k-points) on 16 vCPUs (AMD EPYC).", "HSE06+SOC single point with band energies (31 atoms, 12 k-points, bands at 3 k-points): 6.3 min on 16 vCPUs (AMD EPYC).", "Together these used 2.6 vCPU-hours."]}}